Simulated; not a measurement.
{"formula": "V6CrFe", "space_group": "Cmmm", "property": "plasma frequency and Fermi velocity", "method": {"name": "r²SCAN", "program": "The DFT code and BoltzTraP2 26.3.1", "known_error": "In our tests on 28 metals, its plasma frequencies missed the measured ones by 13% in the median and were mostly too high, most of all in the magnets Fe and FeSn, at 1.7 and 2.6 times the measured."}, "notes": ["The sums over the Fermi surface are at 300 K, without spin–orbit coupling. The plasma frequency is Drude's, unscreened. All electrons are taken to have one mean free path λ, which isn't calculated. Correlations that make electrons heavier are left out.", "These are the figures of the magnetic order that is given, and can change much with that order.", "The remaining notes are on the crystal's structure and ground state.", "r²SCAN puts the magnetic metals Cr, Fe and Co too low in energy beside many of their compounds, so one that has been made can seem unstable, most of all where that element is among its competing phases.", "r²SCAN can give a metal moments that are too large, or that the real one lacks, and can choose the wrong order."], "caution": "Some of these results are doubtful; see the notes after them.", "values": {"plasma_frequency_eV": 4.68, "rms_fermi_velocity_1e5_m_per_s": 3.75, "resistivity_times_mean_free_path_1e-16_ohm_m2": 9.21, "lowest_plasma_frequency_eV": 3.86, "highest_plasma_frequency_eV": 5.33, "resistivity_times_mean_free_path_along_best_axis_1e-16_ohm_m2": 7.27, "resistivity_times_mean_free_path_along_worst_axis_1e-16_ohm_m2": 13.3}, "structure": {"cell": {"a": 5.859, "b": 8.082, "c": 4.293}, "sites": [["V", "4e", 0.25, 0.25, 0], ["V", "4h", 0.2503, 0, 0.5], ["V", "4j", 0, 0.2481, 0.5], ["Cr", "2a", 0, 0, 0], ["Fe", "2b", 0.5, 0, 0]], "relaxed_in": "r²SCAN", "starting_structure": "a calculated one from the Alexandria database"}, "ground_state": {"method": "r²SCAN", "program": "dft", "energy_above_hull_meV_per_atom": 20, "magnetic_order": "antiferromagnetic"}, "notes_on_the_results": {"notes": ["The plasma frequency is 5.33 eV along a, 4.72 along b and 3.86 along c, with a root mean square of 4.68. On their own k-mesh, these sums have 0.76 states per eV and atom at the Fermi level.", "The resistivity times λ is 7.27 × 10⁻¹⁶ Ω m² along a, 8.87 along b and 13.3 along c, with a harmonic mean of 9.21.", "A check of the slopes at some points suggests that the interpolation makes the plasma frequency about 4% too low."]}, "run_times": {"this_property": ["r²SCAN single point with band energies, 41 runs (16 atoms, 420 k-points, spin-polarised): from 50 s (bands at 180 k-points) to 1.7 min (bands at 429 k-points) on 16 vCPUs (AMD EPYC), summing to 55 min.", "BoltzTraP2, band interpolation and Boltzmann transport, 4 runs (16 atoms, 32 bands): from 10 s (80 irreducible k-points) to 24 s (1,193 irreducible k-points) on 4 vCPUs (AMD EPYC), summing to 60 s.", "BoltzTraP2, band interpolation and Boltzmann transport, 2 runs (16 atoms, 32 bands): 54 s (3,270 irreducible k-points) and 5.5 min (8,993 irreducible k-points) on 32 vCPUs (Intel Xeon).", "Together these used 18 vCPU-hours."]}}